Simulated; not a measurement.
{"material": "amorphous SiO₂/largely crystalline HfO₂ with an oxide layer of 75% Ba and 25% Yb", "family": "dipole layers between amorphous silica and largely crystalline hafnia", "design": {"dopant": "Yb", "codopant": "Ba", "share": 75}, "added_cations_1e14_per_cm2": {"Ba": 5.44, "Yb": 1.81}, "method": "Learned potentials made this structure. NEP89 quenched the two films, and PET-MAD relaxed them, and then, with every mass set to 25 u, melted the middle of the stack at 5000 K, held it at 3200 K for 4.5 ps, cooled it to 1400 K in 9 ps and then to 100 K, and relaxed it. r²SCAN in VASP at 420 eV (PAW, Γ point, dipole correction) then relaxed it for up to 12 steps, towards 0.12 eV/Å. Atoms tagged 0 stayed where the potentials put them, and those tagged 2 moved as one body. A threshold shift is the vacuum step of a blank, which is the same stack with a layer of HfO₂, less this stack's. The learned potential is poor for open 4f shells, so it melted Lu in place of Yb, and only the DFT relaxation tells the two apart. There Yb is trivalent, with its 4f electrons held in the core, so their levels are left out of the gap. Our DFT code has no PAW file of Eu, Gd or Yb with 4f in the core, so VASP calculated these cells. The undoped ones are our DFT code's.", "check_against_measurements": "This method missed its check: for six elements, differences between mean shifts were 0.32 V off, where 0.25 was allowed and predicting no change gives 0.44. That supports a large change's direction, and not its size. The other quantities are unchecked. No measured shift was compared for Ba. No measured shift was compared for Yb.", "limits": "There is no silicon channel, gate metal or fixed charge, and the layer was put at the interface by hand. The potentials have no explicit long-range electrostatics. PET-MAD's energies favour large dipoles more than r²SCAN's do, so it probably exaggerates differences between layers. The slab's free faces can set its gap. The melt's height is fixed by an assumed volume for each oxide, which the added thickness mostly repeats.", "note": "This is one small glass. Its step scatters from glass to glass by 0.6 to 1.2 V, depending on the layer, so only the mean of many is a prediction. A state's shares are of its weight inside VASP's PAW spheres, and another division would give other shares.", "zero_of_the_shifts": "The blank only adds HfO₂ to HfO₂, which should shift nothing, yet its vacuum step lies 0.26 ± 0.05 V from that of the stack with no layer, for an unknown cause. So the zero of these shifts is unsure by about that much, and those from the blank were mostly more negative than the measured ones.", "threshold_shift_of_all_cells_V": {"mean": -1.179, "standard_error": 0.086, "cells": 127, "mean_from_the_stack_with_no_layer": -0.911}, "r2SCAN": {"vacuum_step_hafnia_less_silica_eV": 2.059, "slab_gap_eV": 1.38, "highest_filled_state_shares": {"Si": 0.0, "O": 0.92, "Hf": 0.07, "Ba": 0.0, "Yb": 0.0}, "lowest_empty_state_shares": {"Si": 0.36, "O": 0.63, "Hf": 0.0, "Ba": 0.01, "Yb": 0.0}, "threshold_shift_V": -3.9, "largest_force_left_eV_per_angstrom": 0.288, "dopants": {"Ba": {"effective_coordination_number": 5.51, "oxygen_bond_angstrom": 2.724, "share_of_its_oxygens_on_Si": 0.58, "share_of_its_oxygens_on_Hf": 0.46}, "Yb": {"effective_coordination_number": 4.99, "oxygen_bond_angstrom": 2.187, "share_of_its_oxygens_on_Si": 0.38, "share_of_its_oxygens_on_Hf": 0.5}}, "Si_O_Si_bridges": 42, "oxygens_on_one_Si": 11, "O_O_bonds": 0}, "structure_from_the_learned_potentials": {"cell_angstrom": [10.5, 10.5, 30.0], "elements": "Si O O O O Si Si O O O Si O Si O O Si Si O Si Si O O O O O O O Si O O Si O O O O O O O Si O Si Si O O Si O Si O O O O Si O O O O Si O O O Si O O Si O O Si O O Si Si Si O O O O Hf O O Hf Hf O O O O O Hf O O O O O Hf O O O Hf O O O O O O Hf O O Hf Hf Hf O O O O O Hf O O Hf Hf Hf O O Hf O O Hf O O O O Hf Hf O O Hf O Hf O Hf Hf O Hf Hf O Ba Ba O Yb O Ba O O O Yb Ba Ba O O O Ba O", "tags": "11111010010010001101010101001101001111001001101010010010000111100101101111211121121112111212112221221111212212122111111222222121212211222212222211111111111111111", "positions_angstrom": [[7.7, 3.7, 13.412], [6.962, 9.116, 12.48], [2.521, 8.637, 10.961], [8.604, 7.312, 13.585], [5.796, 2.828, 18.602], [1.683, 9.349, 6.087], [9.503, 6.161, 9.67], [3.358, 4.165, 8.682], [4.925, 0.256, 5.844], [9.066, 6.891, 11.021], [9.61, 0.079, 6.271], [5.833, 0.377, 8.311], [3.858, 1.342, 11.526], [0.012, 7.313, 8.963], [5.95, 8.423, 5.515], [5.747, 9.278, 8.581], [9.165, 2.935, 9.744], [1.725, 3.851, 12.896], [7.364, 8.308, 6.359], [5.742, 2.345, 13.55], [2.105, 6.207, 7.93], [4.244, 4.22, 16.733], [8.967, 1.576, 6.093], [5.649, 1.312, 14.722], [4.511, 8.769, 7.636], [5.885, 8.836, 10.104], [7.072, 8.589, 7.942], [4.584, 9.181, 6.042], [9.664, 4.457, 9.762], [2.495, 0.626, 12.028], [1.116, 0.447, 8.392], [6.158, 3.918, 14.036], [8.209, 4.13, 6.783], [3.106, 8.949, 5.364], [8.053, 4.952, 12.411], [2.64, 6.362, 12.439], [8.88, 3.498, 14.446], [4.952, 0.124, 11.596], [8.014, 2.541, 7.015], [8.266, 6.064, 8.684], [9.053, 6.224, 12.519], [0.682, 6.831, 7.558], [0.907, 7.991, 6.48], [0.403, 9.578, 12.323], [5.575, 9.152, 11.669], [1.533, 2.036, 8.377], [7.602, 8.62, 13.99], [8.243, 2.182, 8.587], [1.541, 5.201, 10.428], [2.145, 10.183, 7.399], [6.48, 2.259, 6.607], [1.612, 9.926, 11.378], [10.131, 0.107, 7.828], [10.202, 5.732, 6.902], [7.185, 2.316, 12.647], [7.892, 6.78, 6.19], [8.597, 5.654, 7.134], [3.987, 2.076, 7.417], [8.492, 9.428, 5.951], [0.082, 5.753, 12.735], [1.516, 5.18, 12.116], [3.725, 6.484, 10.026], [7.001, 4.395, 17.103], [5.31, 1.259, 7.048], [0.48, 10.253, 5.393], [3.596, 1.912, 10.02], [3.064, 2.584, 8.615], [1.062, 10.41, 9.9], [4.661, 7.908, 12.179], [2.675, 5.5, 9.25], [3.367, 7.34, 11.369], [5.497, 4.19, 17.696], [9.268, 0.286, 18.818], [5.251, 0.165, 19.01], [1.955, 9.244, 22.823], [1.722, 5.525, 18.655], [7.055, 9.341, 19.229], [3.677, 7.904, 20.902], [8.953, 9.244, 22.821], [3.673, 9.325, 19.518], [2.01, 6.572, 20.479], [3.705, 8.918, 24.635], [7.107, 7.804, 20.698], [1.995, 0.039, 19.007], [0.178, 0.051, 20.945], [1.95, 1.271, 22.621], [0.133, 4.093, 19.129], [0.266, 5.345, 20.918], [3.674, 5.434, 20.986], [5.454, 3.992, 22.821], [5.582, 5.331, 18.91], [8.955, 3.996, 22.824], [5.344, 6.669, 20.497], [7.188, 2.625, 20.775], [3.703, 1.225, 24.575], [0.203, 6.477, 24.586], [3.705, 10.357, 23.105], [8.918, 5.512, 19.044], [7.204, 6.476, 24.581], [1.955, 3.996, 22.82], [0.274, 7.875, 20.633], [7.28, 0.1, 20.857], [3.685, 0.116, 21.042], [5.368, 1.612, 20.46], [0.206, 3.666, 24.634], [8.884, 8.249, 19.017], [5.454, 7.771, 24.211], [0.203, 10.359, 23.106], [7.378, 4.128, 19.446], [7.202, 3.666, 24.636], [8.904, 2.9, 18.914], [0.203, 8.919, 24.634], [8.952, 1.272, 22.624], [0.278, 8.209, 16.887], [1.79, 6.954, 17.054], [3.7, 2.581, 20.539], [0.072, 4.134, 17.04], [9.014, 1.455, 20.474], [8.951, 6.864, 20.556], [8.953, 7.772, 24.212], [8.955, 6.523, 22.627], [3.705, 6.476, 24.583], [5.453, 2.52, 24.211], [5.451, 1.271, 22.625], [0.203, 1.226, 24.578], [1.968, 1.584, 20.447], [7.202, 8.917, 24.636], [2.143, 8.015, 18.872], [5.452, 6.519, 22.628], [7.204, 9.634, 17.289], [8.954, 2.52, 24.21], [1.953, 7.773, 24.215], [1.672, 2.761, 18.799], [7.19, 5.361, 21.02], [0.204, 5.111, 23.112], [5.455, 9.242, 22.819], [3.705, 5.109, 23.11], [7.204, 1.225, 24.582], [0.216, 9.347, 19.224], [7.204, 5.108, 23.109], [1.952, 6.523, 22.63], [1.954, 2.521, 24.207], [7.205, 10.359, 23.108], [3.704, 3.667, 24.635], [0.566, 10.143, 15.015], [7.988, 1.717, 16.709], [5.314, 8.136, 18.93], [0.463, 3.916, 14.793], [0.171, 2.639, 20.737], [5.019, 9.793, 16.235], [3.259, 7.86, 16.156], [9.606, 1.974, 10.842], [4.469, 2.452, 12.514], [2.222, 3.497, 16.989], [8.893, 10.027, 10.894], [8.33, 6.964, 16.837], [1.886, 5.404, 15.652], [8.566, 9.761, 14.508], [6.425, 7.986, 14.855], [4.353, 5.994, 14.725], [1.383, 2.21, 15.497]]}, "structure_after_r2SCAN": {"cell_angstrom": [10.5, 10.5, 30.0], "elements": "Si O O O O Si Si O O O Si O Si O O Si Si O Si Si O O O O O O O Si O O Si O O O O O O O Si O Si Si O O Si O Si O O O O Si O O O O Si O O O Si O O Si O O Si O O Si Si Si O O O O Hf O O Hf Hf O O O O O Hf O O O O O Hf O O O Hf O O O O O O Hf O O Hf Hf Hf O O O O O Hf O O Hf Hf Hf O O Hf O O Hf O O O O Hf Hf O O Hf O Hf O Hf Hf O Hf Hf O Ba Ba O Yb O Ba O O O Yb Ba Ba O O O Ba O", "tags": "11111010010010001101010101001101001111001001101010010010000111100101101111211121121112111212112221221111212212122111111222222121212211222212222211111111111111111", "positions_angstrom": [[7.812, 3.463, 13.34], [6.958, 8.863, 12.443], [2.47, 8.536, 10.808], [8.594, 7.068, 13.628], [5.889, 2.474, 18.422], [1.683, 9.349, 6.087], [9.519, 6.166, 9.658], [3.358, 4.165, 8.682], [4.925, 0.256, 5.844], [9.111, 6.76, 11.063], [9.61, 0.079, 6.271], [5.833, 0.377, 8.311], [3.949, 1.294, 11.49], [0.012, 7.313, 8.963], [5.95, 8.423, 5.515], [5.747, 9.278, 8.581], [9.242, 2.963, 9.667], [1.846, 3.733, 12.788], [7.364, 8.308, 6.359], [5.78, 2.197, 13.507], [2.105, 6.207, 7.93], [4.418, 3.961, 16.554], [8.967, 1.576, 6.093], [5.714, 1.062, 14.577], [4.511, 8.769, 7.636], [5.772, 8.76, 10.07], [7.072, 8.589, 7.942], [4.584, 9.181, 6.042], [9.738, 4.473, 9.584], [2.644, 0.479, 11.955], [1.116, 0.447, 8.392], [6.313, 3.708, 14.042], [8.209, 4.13, 6.783], [3.106, 8.949, 5.364], [8.15, 4.75, 12.39], [2.644, 6.319, 12.418], [9.058, 3.046, 14.221], [5.138, 0.143, 11.571], [8.014, 2.541, 7.015], [8.266, 6.064, 8.684], [9.11, 6.051, 12.526], [0.682, 6.831, 7.558], [0.907, 7.991, 6.48], [0.597, 9.499, 12.441], [5.591, 9.093, 11.64], [1.533, 2.036, 8.377], [7.593, 8.377, 13.968], [8.243, 2.182, 8.587], [1.543, 5.196, 10.414], [2.145, 10.183, 7.399], [6.48, 2.259, 6.607], [1.654, 9.853, 11.327], [10.131, 0.107, 7.828], [10.202, 5.732, 6.902], [7.182, 2.157, 12.505], [7.892, 6.78, 6.19], [8.597, 5.654, 7.134], [3.987, 2.076, 7.417], [8.492, 9.428, 5.951], [0.14, 5.616, 12.768], [1.56, 5.099, 12.104], [3.769, 6.428, 10.027], [7.178, 4.029, 16.95], [5.31, 1.259, 7.048], [0.48, 10.253, 5.393], [3.647, 1.897, 9.997], [3.064, 2.584, 8.615], [1.074, 10.431, 9.905], [4.571, 7.957, 12.187], [2.675, 5.5, 9.25], [3.346, 7.308, 11.342], [5.668, 3.851, 17.523], [9.39, -0.051, 18.713], [5.326, -0.218, 18.902], [2.032, 8.864, 22.691], [1.791, 5.153, 18.483], [7.105, 8.952, 19.145], [3.736, 7.518, 20.76], [9.03, 8.864, 22.689], [3.733, 8.946, 19.412], [2.085, 6.18, 20.364], [3.782, 8.538, 24.503], [7.171, 7.416, 20.544], [2.06, -0.331, 18.893], [0.248, -0.316, 20.848], [2.027, 0.892, 22.489], [0.219, 3.702, 19.029], [0.364, 4.956, 20.773], [3.754, 5.06, 20.827], [5.531, 3.613, 22.689], [5.73, 4.992, 18.744], [9.032, 3.616, 22.693], [5.411, 6.286, 20.378], [7.254, 2.249, 20.629], [3.78, 0.846, 24.444], [0.28, 6.098, 24.454], [3.782, 9.977, 22.973], [9.01, 5.14, 18.935], [7.281, 6.096, 24.449], [2.032, 3.616, 22.688], [0.366, 7.484, 20.547], [7.361, -0.273, 20.726], [3.756, -0.257, 20.91], [5.454, 1.224, 20.363], [0.284, 3.286, 24.502], [8.983, 7.913, 18.954], [5.531, 7.392, 24.079], [0.28, 9.979, 22.974], [7.465, 3.765, 19.338], [7.28, 3.287, 24.504], [8.996, 2.545, 18.827], [0.28, 8.54, 24.502], [9.029, 0.893, 22.492], [0.265, 7.771, 16.66], [1.828, 6.671, 16.94], [3.799, 2.198, 20.412], [0.172, 3.701, 16.889], [9.089, 1.098, 20.377], [9.037, 6.486, 20.448], [9.03, 7.393, 24.08], [9.032, 6.144, 22.495], [3.782, 6.096, 24.451], [5.53, 2.141, 24.079], [5.528, 0.892, 22.493], [0.28, 0.846, 24.446], [2.066, 1.222, 20.338], [7.279, 8.538, 24.504], [2.18, 7.661, 18.737], [5.529, 6.14, 22.496], [7.298, 9.239, 17.201], [9.031, 2.141, 24.078], [2.03, 7.394, 24.083], [1.776, 2.404, 18.694], [7.266, 4.988, 20.893], [0.281, 4.731, 22.98], [5.532, 8.863, 22.687], [3.782, 4.73, 22.978], [7.282, 0.845, 24.45], [0.288, 9.001, 19.217], [7.282, 4.728, 22.977], [2.03, 6.144, 22.498], [2.031, 2.141, 24.075], [7.282, 9.979, 22.976], [3.781, 3.287, 24.503], [1.027, 9.736, 15.137], [8.241, 1.362, 16.66], [5.356, 7.759, 18.802], [0.624, 3.56, 14.76], [0.258, 2.258, 20.606], [5.105, 9.605, 16.221], [3.104, 7.786, 15.923], [9.802, 2.136, 10.813], [4.495, 2.422, 12.503], [2.404, 3.271, 16.969], [8.857, 10.647, 12.042], [8.372, 6.625, 16.787], [2.012, 5.111, 15.58], [8.573, 9.571, 14.374], [6.396, 7.76, 14.806], [4.384, 5.815, 14.649], [1.7, 1.913, 15.398]]}, "run_times": ["melt and quench of 2 cells with the learned potential PET-MAD, 64 runs (161 atoms): 2,278 to 5,481 s each on 4 vCPUs (AMD EPYC, Intel Xeon).", "r²SCAN relaxation in VASP, 127 runs (161 atoms): 1,347 to 9,140 s each on 16 vCPUs (AMD EPYC, Intel Xeon).", "HSE06 single point in VASP, 4 runs (161 atoms): 1,898 to 2,344 s each on 16 vCPUs (AMD EPYC)."]}